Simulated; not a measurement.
{"formula": "MoIr3Al2", "space_group": "P4/mmm", "property": "orbital make-up of the electronic states", "method": {"name": "r²SCAN, with Löwdin's projections of the states", "program": "our DFT code", "known_error": "In our tests on 61 crystals, our DFT code and VASP agreed within 0.05 eV on a centre and 1 point on a share nine times in ten, but another choice of orbitals often changes a share by 10 to 60% of itself, and typically moves a centre by 0.1 eV, or by 0.3 for an early metal's d and 0.7 for a metal's p."}, "notes": ["Our DFT code projects the states on free atoms' orbitals, made orthogonal by Löwdin's method, and our own script averages over energy, so counts and shares are approximate.", "A shell's centre is the mean energy of the middle 80% of its filled states, over all its element's atoms, and its marks are the means around their 10% and 90% points. Its count includes its share of the bonds, so a formally empty shell has one too.", "Energies are from the Fermi level, and states are counted down to −12 eV, or −17 for Mo 4d and Al 3p. A shell may have gaps between its marks, so its centre is a mean and needn't be a level. Weight in a distant band can pull a mark far out, and the centre too.", "Densities of states are of both spins, and are converged to about 5%, except beside narrow peaks and in dips. Those at the Fermi level are averaged over about 0.1 eV, so beside a steep edge they take in its tail.", "The rest of the states lies in shells that aren't named, such as most elements' outer s, or in no orbital, as between the atoms. Most metals' empty p shells aren't projected on, so their neighbours' counts and shares take in part of that weight.", "These states are calculated without spin–orbit coupling, which would split Ir 5d."], "values": {"filled_shells": {"Mo 4d": {"electrons_per_atom": 5.1, "centre_eV": -3.23, "lower_mark_eV": -5.9, "upper_mark_eV": -0.9}, "Ir 5d": {"electrons_per_atom": 8.1, "centre_eV": -3.84, "lower_mark_eV": -6.4, "upper_mark_eV": -1.6}, "Al 3p": {"electrons_per_atom": 2.2, "centre_eV": -5.36, "lower_mark_eV": -9.1, "upper_mark_eV": -1.8}}, "states_at_the_fermi_level_per_eV_per_atom": 0.19, "mean_states_per_eV_per_atom_in_ranges_from_the_fermi_level": {"−1.5 to 0 eV": 0.39, "−0.3 to 0 eV": 0.19, "0 to 0.3 eV": 0.38, "0 to 1.5 eV": 0.62}, "shares_at_the_fermi_level_percent": {"Mo 4d": 41, "Ir 5d": 40, "Al 3p": 9, "the rest": 10}, "states_at_the_fermi_level_per_eV_per_atom_of_its_element": {"Mo 4d": 0.46, "Ir 5d": 0.15, "Al 3p": 0.05}}, "structure": {"cell": {"a": 2.882, "c": 10.006}, "sites": [["Mo", "1a", 0, 0, 0], ["Ir", "1d", 0.5, 0.5, 0.5], ["Ir", "2h", 0.5, 0.5, 0.1868], ["Al", "2g", 0, 0, 0.3437]], "relaxed_in": "r²SCAN", "starting_structure": "a calculated one from the Alexandria database"}, "ground_state": {"method": "r²SCAN", "program": "our DFT code", "energy_above_hull_meV_per_atom": 21, "magnetic_order": "none"}, "notes_on_the_results": {"notes": ["Within 1.5 eV of the Fermi level the density of states, per eV and atom and averaged over about 0.1 eV, is highest (0.94) at +1.30 eV. Within 1.5 eV of the Fermi level it is lowest (0.18) at −0.05 eV."]}, "run_times": {"this_property": ["Our DFT code, r²SCAN single point with density of states (6 atoms, 576 k-points, 3,703-point k-mesh for the density of states): 27 s on 4 vCPUs (AMD EPYC)."]}}